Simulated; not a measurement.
{"formula": "BaCu(TeO3)2", "space_group": "C2/c", "property": "magnetic ground state among collinear orders", "method": {"name": "r²SCAN", "program": "dft", "known_error": "On insulators without a U in our tests, it told rightly whether a magnet has a net moment or is an antiferromagnet in 124 of 135, missed measured ordered moments by 0.4 μB on average, and gave an order to 9 of 22 that really have none. Its competing phases and elements may have used one too. Put on one zero, their energies agreed within 0.13 meV per atom in nine of ten, but about one magnetic run in fifty ended in another state."}, "notes": ["The moments are spins alone, and a site's is that within a sphere whose radius is about 0.4 of its atom's shortest bond.", "A label such as O1 counts that element's sites, in the structure's order.", "The values with spin–orbit coupling rest on a further run, with no atom moved and the spins started along c. All the others leave it out.", "r²SCAN binds monovalent Cu in oxides too weakly against divalent Cu and the metal, by about 0.1 eV for each Cu atom in our test against measurement. So it makes Cu₂O unstable against CuO and Cu, though the real one is stable."], "caution": "Some of these results are doubtful; see the notes after them.", "structure": {"cell": {"a": 8.372, "b": 5.297, "c": 16.097, "beta": 90.08}, "sites": [["Ba", "4e", 0, 0.0359, 0.25], ["Cu", "4a", 0, 0, 0], ["Te", "8f", 0.1519, 0.4985, 0.4153], ["O", "8f", 0.0503, 0.187, 0.9016], ["O", "8f", 0.0342, 0.2964, 0.0709], ["O", "8f", 0.1882, 0.4373, 0.3042]], "relaxed_in": "r²SCAN", "starting_structure": "a calculated one from the Open Quantum Materials Database"}, "values": {"magnetic_order": "antiferromagnetic", "kind_of_order_is_decided_in_this_method": true, "net_moment_μB_per_formula_unit": 0.0, "site_moments_μB": {"Cu": [0.65, -0.65], "O1": [0.07, -0.07], "O2": [0.08, -0.08]}, "with_spin_orbit": {"sizes_of_spin_moments_μB": {"Cu": 0.65}}, "without_it_on_the_same_k_points": {"sizes_of_spin_moments_μB": {"Cu": 0.65}}, "list_of_orders": [{"order": "spins opposed in half of the Cu–Cu pairs at 4.95 Å and half at 8.05 Å", "energy_meV_per_magnetic_atom": -4.4}, {"order": "the ground state's order (spins opposed in half of the Cu–Cu pairs at 4.95 Å and all at 8.05 Å)", "energy_meV_per_magnetic_atom": -4.3}, {"order": "spins opposed in half of the Cu–Cu pairs at 4.95 Å and none at 8.05 Å", "energy_meV_per_magnetic_atom": -4.3}, {"order": "spins opposed in all of the Cu–Cu pairs at 4.95 Å and all at 8.05 Å", "energy_meV_per_magnetic_atom": -0.3}, {"order": "parallel spins", "energy_meV_per_magnetic_atom": 0}]}, "ground_state": {"method": "r²SCAN", "program": "dft", "energy_above_hull_meV_per_atom": 21}, "notes_on_the_results": {"notes": ["By their coarse meshes of k-points, the list's energies can be several meV off.", "Spins are opposed in half of the Cu–Cu pairs at 4.95 Å and in all at 5.30 Å.", "No state is clearly lower than this one, of those found from 11 collinear starts. The list's distances and energies, per Cu, are from rougher runs with fewer k-points, on the structure relaxed from parallel spins. With the full k-points, and relaxed only where that promised a gain, this state lies 4.3 meV per Cu below parallel spins. Relaxing this order promised next to no gain, so its structure is the one to which the parallel start relaxed. The list leaves out further states, from −0.3 up.", "Without a U, the gap in r²SCAN of a compound with moments on an open d shell can be several times too narrow."]}}